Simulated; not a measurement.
{"material": "amorphous Al₈₉La₁₁ oxynitride with 43% N", "nominal_atomic_percent": {"Al": 39.83, "La": 4.92, "N": 23.76, "O": 31.49}, "how_its_cells_were_made": "The learned potential PET-MAD-S 1.6 cooled 6 melts of about 102 atoms (starting temperature 3200 to 3900 K) at 71 to 85 K/ps, with its pressure corrected to DFT's, to 45% of their starting temperature, and then to 300 K in a few ps. VASP, in r²SCAN+rVV10 without spin, then relaxed each glass's atoms and volume at 0 K. Springs kept the hot anions from pairing. So fast a quench leaves more disorder than a real glass has, and the composition may really crystallise or unmix.", "cell": "Number 1 of 6. One cell's values scatter about the glass's.", "atoms_in_the_cell": {"Al": 38, "La": 5, "N": 23, "O": 30}, "structure": {"method": "A learned potential's quench, last relaxed in r²SCAN+rVV10 by our DFT code.", "cubic_cell_side_angstrom": 10.541, "positions_angstrom": {"Al": [[3.44, 3.02, 4.55], [1.13, 9.02, 6.35], [8.8, 2.59, 6.11], [5.5, 8.75, 2.28], [7.74, 9.74, 1.55], [0.49, 2.15, 2.42], [1.95, 0.42, 8.58], [3.59, 1.95, 1.82], [4.4, 8.51, 8.33], [5.29, 5.52, 4.64], [4.01, 8.35, 5.28], [9.8, 0.43, 10.2], [5.18, 0.48, 3.71], [3.67, 6.53, 1.68], [10.24, 10.03, 3.74], [7.42, 4.96, 7.08], [6.66, 7.82, 6.53], [0.53, 7.17, 1.38], [5.95, 2.61, 6.07], [5.68, 0.2, 6.76], [7.57, 1.93, 8.72], [8.13, 8.34, 3.72], [7.26, 9.49, 9.09], [1.21, 4.85, 3.11], [5.0, 5.52, 9.04], [8.39, 3.71, 3.16], [4.1, 9.63, 0.08], [1.54, 8.55, 9.12], [3.35, 2.69, 7.65], [5.62, 4.62, 1.6], [8.67, 9.5, 6.24], [8.08, 6.41, 2.02], [1.19, 1.63, 5.68], [0.67, 7.69, 4.29], [6.42, 1.84, 1.38], [0.32, 2.78, 8.34], [7.78, 0.86, 4.1], [9.28, 5.52, 5.08]], "La": [[9.59, 6.92, 8.8], [2.39, 4.17, 10.43], [2.35, 5.7, 6.44], [9.16, 3.74, 0.37], [2.49, 9.82, 2.8]], "N": [[3.08, 9.54, 9.03], [4.98, 2.97, 1.36], [5.09, 8.96, 6.7], [0.43, 8.52, 2.67], [3.98, 8.3, 1.38], [6.21, 1.01, 5.12], [10.12, 8.91, 5.29], [1.02, 7.68, 7.6], [8.4, 3.92, 4.93], [2.5, 2.88, 6.09], [8.56, 10.06, 3.17], [2.01, 2.19, 8.85], [1.9, 5.94, 1.78], [10.22, 3.82, 2.61], [2.24, 8.42, 5.0], [7.42, 4.72, 1.89], [7.15, 8.0, 2.14], [7.36, 3.07, 7.25], [3.67, 1.45, 3.59], [7.97, 8.48, 7.7], [8.39, 9.88, 10.43], [0.7, 1.03, 3.92], [6.04, 0.07, 1.99]], "O": [[2.02, 2.76, 1.67], [7.35, 8.75, 5.21], [5.08, 3.81, 5.1], [8.67, 6.63, 3.79], [9.41, 1.83, 8.99], [2.63, 4.45, 4.01], [4.07, 6.82, 8.33], [7.65, 2.12, 2.79], [0.93, 7.53, 10.3], [9.48, 6.39, 0.93], [4.76, 9.22, 3.89], [5.58, 9.08, 9.61], [4.94, 5.78, 2.87], [4.79, 1.72, 7.21], [6.71, 5.52, 8.62], [6.9, 0.42, 8.08], [9.05, 5.69, 6.84], [7.26, 2.27, 10.4], [10.22, 1.48, 1.0], [1.47, 0.19, 6.81], [4.6, 5.55, 0.31], [3.93, 4.22, 8.4], [0.49, 5.92, 4.62], [8.73, 0.79, 5.7], [6.54, 6.09, 5.9], [0.57, 10.13, 9.36], [3.38, 0.47, 0.87], [10.47, 2.6, 6.64], [0.21, 4.36, 9.17], [4.13, 6.6, 5.33]]}}, "density": {"method": "The volume that VASP's r²SCAN+rVV10 gave after the learned potential's quench.", "known_error": "It was 4% from the measured density (root mean square) in 45 oxide glasses and dense films.", "g_per_cm3": 3.58}, "thermal_conductivity": {"method": "Calculated by the harmonic theory of Allen and Feldman, in r²SCAN+rVV10 without spin, by our plane-wave PAW DFT code. That relaxed the cell's atoms again at its volume, to 0.003 eV/Å, and found its force constants by perturbation theory, at 500 eV and Γ. They were interpolated to 4×4×4 wavevectors, with the long-ranged forces of the Born charges. A mode's diffusivity sums its couplings to the others by the heat flux, and we gave that sum's delta function a Gaussian's standard deviation of 1.5 meV, which is four spacings of the lower half of the modes. The modes have Bose–Einstein statistics, and the structure is frozen at every temperature. Anharmonicity, the long free paths of sound waves, any electrons' heat and a film's interfaces are left out.", "known_error": "It usually reads low, and it failed its check on films. For about 55 bulk oxide glasses at room temperature, it gave a median 0.8 of the measured value, and 0.65 to 1.1 for eight in ten. About a quarter of those were measured as diffusivities, which we multiplied by our own heat capacities. For 19 oxide and nitride films the median was 0.8 too, but that range was 0.5 to 1.6, and it predicted the changes between one laboratory's films no better than assuming none. In–Zn and In–Ga–Zn oxides read 0.45 to 0.75, and no oxide of Hf or Zr could be checked. Other temperatures are nearly unchecked, and the cold values can be much lower still, as Si₃N₄'s was at 100 K.", "at_300_k_w_per_m_k": 1.25, "along_x_y_and_z_at_300_k_w_per_m_k": [1.22, 1.3, 1.22], "by_temperature_w_per_m_k": {"100 K": 0.467, "150 K": 0.756, "200 K": 0.974, "250 K": 1.13, "300 K": 1.25, "400 K": 1.39, "500 K": 1.48, "600 K": 1.53}}, "dielectric_response": {"method": "Perturbation theory in r²SCAN+rVV10 by our DFT code, on a shifted 2×2×2 mesh, with the ions' part from the harmonic modes at Γ. One soft mode can dominate that part in a cell.", "known_error": "These weren't themselves checked against measurements. In 356 oxide cells both constants were a median 2% above those of a method in VASP, whose static constant erred by about 25% against measured oxides. That one was 1.6 to 1.8 times too high for five of nine films with much La or Zr, and only 0.4 to 0.6 of the four highest measured constants, those of Nb₂O₅, SrTa₂O₆, LaLuO₃ and a bismuth borate.", "electronic_dielectric_constant": 3.67, "static_dielectric_constant": 11.1, "mean_born_charges_e": {"Al": 2.6, "La": 3.87, "N": -2.4, "O": -2.1}}, "run_times": ["r²SCAN+rVV10 relaxation, perturbation theory with a field and Allen–Feldman sums in our DFT code (96 atoms): 342 s on 16 vCPUs (AMD EPYC)."]}